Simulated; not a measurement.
{"formula": "AsPO5", "space_group": "P2_12_12_1", "property": "orbital make-up of the electronic states", "method": {"name": "r²SCAN, with Löwdin's projections of the states", "program": "our DFT code", "known_error": "In our tests on 61 crystals, our DFT code and VASP agreed within 0.05 eV on a centre and 1 point on a share nine times in ten, but another choice of orbitals often changes a share by 10 to 60% of itself, and typically moves a centre by 0.1 eV, or by 0.3 for an early metal's d and 0.7 for a metal's p."}, "notes": ["Our DFT code projects the states on free atoms' orbitals, made orthogonal by Löwdin's method, and our own script averages over energy, so counts and shares are approximate.", "A shell's centre is the mean energy of the middle 80% of its filled states, over all its element's atoms, and its marks are the means around their 10% and 90% points. Its count includes its share of the bonds, so a formally empty shell has one too.", "What a shell has below the lowest energy that is counted, as in the 2s bands of N, O and F, is left out, so its count can be short.", "Energies are from the valence-band top, and states are counted down to −12 eV, or −17 for As 4s. A shell may have gaps between its marks, so its centre is a mean and needn't be a level. Weight in a distant band can pull a mark far out, and the centre too.", "The shares of the highest filled and the lowest empty state are means over any states that are degenerate with them. Those within 0.3 eV can differ, since a flatter band nearby can outweigh that state.", "The rest of the states lies in shells that aren't named, such as most elements' outer s, or in no orbital, as between the atoms.", "The remaining notes are on the crystal's structure and ground state.", "The gap in r²SCAN is typically 20 to 30% too narrow, by our tests."], "values": {"filled_shells": {"As 4s": {"electrons_per_atom": 0.6, "centre_eV": -11.09, "lower_mark_eV": -12.7, "upper_mark_eV": -5.6}, "As 4p": {"electrons_per_atom": 1.2, "centre_eV": -7.2, "lower_mark_eV": -9.7, "upper_mark_eV": -3.6}, "P 3p": {"electrons_per_atom": 1.1, "centre_eV": -5.88, "lower_mark_eV": -8.9, "upper_mark_eV": -3.0}, "O 2p": {"electrons_per_atom": 4.9, "centre_eV": -3.17, "lower_mark_eV": -7.7, "upper_mark_eV": -0.8}}, "shares_within_0.3_eV_of_the_valence_band_top_percent": {"O 2p": 98, "the rest": 1}, "shares_within_0.3_eV_of_the_conduction_band_bottom_percent": {"As 4s": 41, "O 2p": 32, "As 4p": 1, "the rest": 26}, "shares_of_the_highest_filled_state_percent": {"O 2p": 98, "the rest": 1}, "shares_of_the_lowest_empty_state_percent": {"As 4s": 41, "O 2p": 30, "As 4p": 1, "the rest": 27}}, "structure": {"cell": {"a": 4.549, "b": 8.181, "c": 8.471}, "sites": [["As", "4a", 0.1229, 0.1501, 0.4017], ["P", "4a", 0.1121, 0.534, 0.7828], ["O", "4a", 0.0436, 0.5037, 0.9597], ["O", "4a", 0.0886, 0.82, 0.0394], ["O", "4a", 0.1571, 0.5964, 0.2465], ["O", "4a", 0.1636, 0.0206, 0.8216], ["O", "4a", 0.2136, 0.7117, 0.7521]], "relaxed_in": "r²SCAN", "starting_structure": "a measured one from the Crystallography Open Database"}, "ground_state": {"method": "r²SCAN", "program": "our DFT code", "energy_above_hull_meV_per_atom": 0, "magnetic_order": "none"}, "notes_on_the_results": {"notes": ["The remaining notes are on the crystal's structure and ground state.", "An estimate puts this formula's other structure higher. It rests on a stored DFT result in our DFT code's r²SCAN+rVV10, shifted by a fit to the scale of our DFT code's r²SCAN. Only the shift depends on a structure that a learned potential relaxed."]}, "run_times": {"this_property": ["Our DFT code, r²SCAN single point with density of states (28 atoms, 54 k-points, 588-point k-mesh for the density of states): 47 s on 16 vCPUs (AMD EPYC)."]}}